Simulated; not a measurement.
{"title": "HCl splitting its H–Cl bond over Ga and AsH, with H₂O as the proton's relay, on GaAs(110), with one OH on each top Ga and one H on each top As", "sort": "an etchant's dissociation", "process": "chemical etching, by neutral molecules or atoms in a vacuum, with no ions, light or solvent", "equation": "*Ga + *AsH + HCl(g) + H₂O(g) → *Ga–Cl + *AsH–H + H₂O(g)", "notation": "A star marks an atom that is bound to the rest of the solid, a dot a dangling bond, and (g) one molecule or atom in the gas.", "surface": "GaAs(110), with one OH on each top Ga and one H on each top As.", "molecules": ["HCl, hydrogen chloride", "H₂O, water"], "series": [{"series": "A molecule parts over two of the surface's atoms (the proton's relay: H₂O; the surface: GaAs(110), with one OH on each top Ga and one H on each top As; the atoms to which its halves are drawn: Ga and AsH)", "what_changes": "the etchant", "here": "HCl"}, {"series": "A molecule parts over two of the surface's atoms (the etchant: HCl; the surface: GaAs(110), with one OH on each top Ga and one H on each top As; the atoms to which its halves are drawn: Ga and AsH)", "what_changes": "the proton's relay", "here": "H₂O"}, {"series": "A molecule parts over two of the surface's atoms (the etchant: HCl; the proton's relay: H₂O; the atoms to which its halves are drawn: a cation and AsH)", "what_changes": "the surface and its site", "here": "GaAs(110), with one OH on each top Ga and one H on each top As; Ga and AsH"}], "method": {"slab": "The slab was cut from the bulk crystal, with 5 atomic layers and the same ending on its back. That and the lowest 2 atomic layers are held. The best arrangements from annealing with the learned potential PET-MAD-S were at most 0.01 eV lower in DFT. For this record DFT relaxed all but the 42 held atoms of the slab's 96 (Ga₃₀As₃₀H₂₄O₁₂), in a periodic cell of 11.98 by 11.30 Å at 90° (1.35 nm²) that is 27.5 Å high.", "dft": "Plane-wave PAW DFT, with a cutoff of 540 eV (around which the plane waves fade out), a 2×2 mesh of k-points shifted from Γ by 0.5 and 0.5 of a step, Gaussian smearing of 0.01 eV and a dipole correction. Each gas is one molecule in a box, at the same cutoff. Structures were converged on r²SCAN+rVV10's own forces, to 0.03 eV/Å unless a doubt says otherwise, by our optimiser, in which a learned potential only chooses the next point. Each energy is then a single point with a search for lower electronic states, magnetic ones included. The values in HSE06-D3(BJ), rev-vdW-DF2, RPBE and ωB97M-V are such single points on r²SCAN+rVV10's structures, and not those methods' own minima or saddles. RPBE has no dispersion term, so can put a state that dispersion binds, as it does a large adsorbed molecule, far too high.", "search": "Paths were searched with the potential PET-MAD (PET-MAD-S 1.6, learned from r²SCAN without spin), with D3(BJ) added. From 3 choices of reacting atoms it relaxed 240 poses with the bonds half made, tried to climb from 48 of them to saddles, and drove the bonds from 78 other starts, and found 0 paths. 2 of the lowest paths were then tried in DFT. A path, or another reaction altogether, may exist. Beside those counts, a second search from 39 new starts, with another learned potential, offered DFT two further paths. The lowest product was also sought by a second search, from new starts.", "zero_point_terms": "They are harmonic, from the vibrations of 15 atoms at and around the reacting bonds, with all the others held.", "warnings": "The optimiser's points go through the program's interface for dynamics, which can warn of a trajectory's energy whenever the search jumps to an unrelated structure. A real change of electronic state at a given structure shows against its single point, and is then listed as a doubt."}, "known_errors": ["This sort of step hasn't been checked against measurements. Where 17 saddles from the same search were set against experiments, mostly for small molecules on silicon and metals, r²SCAN+rVV10's energy from the gas was off by 0.38 eV on average (70% of their mean size), and too low in 16.", "In a random 44 steps with a whole barrier, a harder search from another seed moved that by a mean 0.04 eV (3%), and lowered no highest saddle by over 0.05 eV, but in two it found only a barrier 0.3 or 0.5 eV (5 or 48%) higher. Of eight with a partial or stray path, it lowered one by 1.05 eV (75% of those barriers' mean). Of 11 with no barrier, it gave a saddle in one. ", "Energies are electronic ones, extrapolated to no smearing, with no zero-point, thermal or entropy terms and no spin–orbit coupling. They hold for this slab and coverage, and the slab's size wasn't varied for this case."], "reacting_bonds": {"mechanism_searched": "The molecule's Cl goes to Ga. Its H goes to AsH. The proton goes by way of H₂O, which takes it and gives up one of its own.", "where_the_product's_search_began": "over two bonded atoms", "bonds_to_form": ["Ga49–Cl97", "O99–H98", "As59–H100"], "bonds_to_break": ["Cl97–H98", "O99–H100"]}, "outcome": "No path for this step was found, so the barrier is unknown. The search ended thus: “It reacted in another way first.” The product is the lowest that a separate search with the potential found, relaxed by DFT. That was the first search's, and a lower one was then found.", "values": [{"quantity": "barrier", "definition": "No path was found.", "eV": null}, {"quantity": "adsorption energy", "definition": "The energy of the adsorbed complex less that of the reactants apart. It's negative where the gas binds, before it reacts. Only places near the reacting sites were searched.", "eV": {"r²SCAN+rVV10": -1.18, "HSE06-D3(BJ)": -1.12, "rev-vdW-DF2": -1.1, "RPBE": -0.44, "ωB97M-V": -0.98}, "agreement": "The slab's 4 methods with dispersion agree on the sign, and span 0.20 eV, or 17% of r²SCAN+rVV10's value. RPBE, without dispersion, has the same sign as r²SCAN+rVV10.", "zero_point_term_to_add_eV": {"r²SCAN+rVV10": 0.17}}, {"quantity": "reaction energy", "definition": "The energy of the products apart less that of the reactants apart. It's negative where the step releases energy.", "eV": {"r²SCAN+rVV10": -0.19, "HSE06-D3(BJ)": -0.05, "rev-vdW-DF2": -0.01, "RPBE": 0.8, "ωB97M-V": -0.14}, "agreement": "The slab's 4 methods with dispersion agree on the sign, and span 0.18 eV, or 95% of r²SCAN+rVV10's value. RPBE, without dispersion, has the opposite sign to r²SCAN+rVV10.", "zero_point_term_to_add_eV": {"r²SCAN+rVV10": 0.08}}, {"quantity": "reaction energy to the lowest product found", "definition": "The same equation's energy, to the lowest product of a separate search over sites and conformers, which a learned potential proposed and DFT relaxed. No path to that product was calculated. This case's series take this value. Its route or site: over two bonded atoms. In it Ga49 is bonded to O61, Cl97, As43 and As59; As55 is bonded to H100, H73, Ga40 and Ga51; Cl97 is bonded to Ga49; H100 is bonded to As55. The lowest product also has Ga51–O61 formed, which its energy includes.", "eV": {"r²SCAN+rVV10": -0.24, "HSE06-D3(BJ)": -0.11, "rev-vdW-DF2": -0.1, "RPBE": 0.67, "ωB97M-V": -0.17}, "agreement": "The slab's 4 methods with dispersion agree on the sign, and span 0.14 eV, or 58% of r²SCAN+rVV10's value. RPBE, without dispersion, has the opposite sign to r²SCAN+rVV10."}], "states": {"about": "All of these are r²SCAN+rVV10's, unless a key names another method. An atom's number is its place in the cell, and a bonded neighbour is any atom within about 1.3 times the sum of the covalent radii, which at a saddle can be a mere contact. Energies count from the surface before the step, with any arriving gas far away. Stiff vibrations are the harmonic ones above 1300 cm⁻¹, of the atoms around the reacting bonds alone. A slab's gap and edges are those of the whole thin slab at its k-points, surface states and underside included, so they aren't the material's own. Those points omit Γ, so they can overstate even the slab's gap, and serve only to compare states. Where a molecule has no bound empty level, its LUMO is a state of its box. The dipole is the whole cell's, and is positive where its positive end is on top.", "in_order": [{"state": "the surface before the step", "is": "a minimum", "stiff_vibrations_per_cm": [2225, 2225, 3814], "bonded_neighbours_Å": {"Ga49": "O61 1.81, As59 2.44, As55 2.44, As43 2.45", "As59": "H77 1.50, Ga49 2.44, Ga53 2.44, Ga38 2.45"}, "bader_charges_e": {"Ga49": 1.15, "As59": -0.32}, "gap_eV": {"r²SCAN+rVV10": 2.64, "HSE06-D3(BJ)": 3.11}, "band_edges_from_the_vacuum_eV": {"r²SCAN+rVV10": {"highest_filled": -5.56, "lowest_empty": -2.92}, "HSE06-D3(BJ)": {"highest_filled": -5.82, "lowest_empty": -2.71}}, "dipole_e_Å": 0.0}, {"state": "the first arriving gas", "is": "a molecule of HCl", "lengths_Å": {"Cl97–H98": 1.28}, "stiff_vibrations_per_cm": [2974], "bonded_neighbours_Å": {"Cl97": "H98 1.28", "H98": "Cl97 1.28"}, "bader_charges_e": {"Cl97": -0.29, "H98": 0.29}, "homo_lumo_gap_eV": {"r²SCAN+rVV10": 7.77, "HSE06-D3(BJ)": 8.29}}, {"state": "the second arriving gas", "is": "a molecule of H₂O", "lengths_Å": {"O99–H100": 0.96}, "stiff_vibrations_per_cm": [1642, 3811, 3913], "bonded_neighbours_Å": {"O99": "H100 0.96, H101 0.96", "H100": "O99 0.96"}, "bader_charges_e": {"O99": -1.13, "H100": 0.57}, "homo_lumo_gap_eV": {"r²SCAN+rVV10": 7.22, "HSE06-D3(BJ)": 7.97}}, {"state": "the adsorbed complex", "is": "a minimum off the path, the lowest that was found with the gas whole, which may lie at another site", "energy_eV": -1.18, "lengths_Å": {"O99–H98": 1.52, "Cl97–H98": 1.37, "O99–H100": 1.02, "H100–O61": 1.56, "O99–H70": 2.08}, "stiff_vibrations_per_cm": [1666, 1821, 2219, 2238, 2784, 3699, 3828], "bonded_neighbours_Å": {"O61": "H62 0.97, Ga49 1.85", "H70": "O69 0.97", "Cl97": "H98 1.37", "H98": "Cl97 1.37", "O99": "H101 0.96, H100 1.02", "H100": "O99 1.02"}, "bader_charges_e": {"O61": -1.25, "H70": 0.59, "Cl97": -0.52, "H98": 0.45, "O99": -1.2, "H100": 0.66, "sum over the atoms from the gas": -0.03}, "gap_eV": {"r²SCAN+rVV10": 2.63, "HSE06-D3(BJ)": 3.1}, "dipole_e_Å": 0.0}, {"state": "the surface after the step", "is": "a minimum", "lengths_Å": {"Ga49–Cl97": 2.2, "As59–H100": 1.5}, "stiff_vibrations_per_cm": [2129, 2211, 2249, 3779], "bonded_neighbours_Å": {"Ga49": "O61 1.90, Cl97 2.20, As55 2.43, As43 2.44", "As59": "H100 1.50, H77 1.51, Ga38 2.45, Ga53 2.47", "Cl97": "Ga49 2.20", "H100": "As59 1.50"}, "bader_charges_e": {"Ga49": 1.25, "As59": 0.14, "Cl97": -0.64, "H100": -0.18}, "gap_eV": {"r²SCAN+rVV10": 2.56, "HSE06-D3(BJ)": 3.03}, "band_edges_from_the_vacuum_eV": {"r²SCAN+rVV10": {"highest_filled": -5.67, "lowest_empty": -3.11}, "HSE06-D3(BJ)": {"highest_filled": -5.93, "lowest_empty": -2.9}}, "dipole_e_Å": -0.1, "other_bonds_since_the_reactants": "Ga51–O61 formed, and Ga49–As59 parted"}, {"state": "the leaving gas", "is": "a molecule of H₂O", "lengths_Å": {"O99–H98": 0.96}, "stiff_vibrations_per_cm": [1642, 3811, 3912], "bonded_neighbours_Å": {"H98": "O99 0.96", "O99": "H101 0.96, H98 0.96"}, "bader_charges_e": {"H98": 0.57, "O99": -1.14}, "homo_lumo_gap_eV": {"r²SCAN+rVV10": 7.22, "HSE06-D3(BJ)": 7.97}}]}, "structures": {"about": "Positions in Å of the reacting groups and the atoms that hold them, with the vacuum along +z. The minima and saddles are r²SCAN+rVV10's. The slab is periodic in its plane, so two bonded atoms may be printed a cell apart.", "the surface before the step": "Ga38 2.00 14.14 13.97; As43 3.99 9.90 14.00; Ga49 4.00 11.25 16.05; Ga53 0.01 11.25 16.04; As55 6.00 12.65 15.92; As59 2.00 12.65 15.92; O61 3.87 10.15 17.48; H77 2.03 13.56 17.12", "the surface after the step": "Ga38 1.94 14.20 13.91; As43 4.03 9.84 14.05; Ga49 4.62 10.83 16.20; Ga53 -0.11 11.30 16.04; As55 6.04 12.80 15.98; As59 1.62 13.06 16.06; O61 6.21 9.94 16.75; H77 1.02 14.15 16.91; Cl97 3.26 10.33 17.85; H100 2.93 12.87 16.76"}, "run_times": ["search for the step's paths with the learned potential PET-MAD and D3(BJ), 2 runs (101 atoms): 7,161 to 7,722 s each on 16 vCPUs (AMD EPYC, Intel Xeon).", "starts for a second search with the learned potential PET-MAD and D3(BJ), 2 runs (101 atoms): 268 to 278 s each on 8 vCPUs (AMD EPYC).", "searches for saddles and their ends with a learned potential, and not DFT, 2 runs (101 atoms): 93 to 98 s each on one shared H100.", "single points on a second search's paths with the learned potential PET-MAD and D3(BJ), 2 runs (101 atoms): 237 to 270 s each on 4 vCPUs (AMD EPYC).", "r²SCAN+rVV10 relaxation, with the learned potential PET-MAD choosing the steps, 11 runs (96 to 101 atoms): 68 to 243 s each on 16 vCPUs (AMD EPYC, Intel Xeon, Intel Xeon 6975P-C).", "r²SCAN+rVV10 single point, with a search for lower electronic states, 11 runs (96 to 101 atoms): 142 to 647 s each on 16 vCPUs (AMD EPYC, AMD EPYC 9755, Intel Xeon).", "r²SCAN+rVV10 relaxation of a molecule in the DFT code, with the learned potential PET-MAD choosing the steps, 3 runs (2 to 3 atoms): 9 to 26 s each on 8 vCPUs (AMD EPYC, Intel Xeon).", "r²SCAN+rVV10 single point of a molecule in the DFT code, with a search for lower electronic states, 3 runs (2 to 3 atoms): 13 to 36 s each on 8 vCPUs (AMD EPYC, Intel Xeon).", "r²SCAN+rVV10 search for saddles and their ends in the DFT code, with the learned potential PET-MAD choosing the steps, 2 runs (101 atoms): 5,297 to 6,358 s each on 16 vCPUs (AMD EPYC, Intel Xeon 6975P-C).", "search for the lowest product with the learned potential PET-MAD and D3(BJ), 2 runs (98 to 101 atoms): 271 to 334 s each on 16 vCPUs (Intel Xeon).", "first guesses at the step's saddles with the learned potential PET-MAD and D3(BJ) (98 atoms): 245 s on 16 vCPUs (AMD EPYC).", "relaxations with a learned potential, and not DFT (98 atoms): 71 s on one shared H100.", "checks of the proposed structures with the learned potential PET-MAD and D3(BJ) (98 atoms): 18 s on 8 vCPUs (Intel Xeon).", "rev-vdW-DF2 single point, with a search for lower electronic states, 5 runs (96 to 101 atoms): 155 to 294 s each on 16 vCPUs (AMD EPYC, Intel Xeon).", "RPBE single point, with a search for lower electronic states, 5 runs (96 to 101 atoms): 109 to 351 s each on 16 vCPUs (AMD EPYC, Intel Xeon).", "HSE06-D3(BJ) single point, with a search for lower electronic states, 4 runs (98 to 101 atoms): 27 to 32 s each on one H100.", "ωB97M-V single point, with a search for lower electronic states, 4 runs (98 to 101 atoms): 75 to 93 s each on one H100.", "rev-vdW-DF2 single point of a molecule in the DFT code, with a search for lower electronic states, 3 runs (2 to 3 atoms): 9 to 19 s each on 8 vCPUs (AMD EPYC).", "RPBE single point of a molecule in the DFT code, with a search for lower electronic states, 3 runs (2 to 3 atoms): 6 to 13 s each on 8 vCPUs (AMD EPYC).", "HSE06-D3(BJ) single point of a molecule in the DFT code, with a search for lower electronic states, 3 runs (2 to 3 atoms): 11 to 22 s each on 8 vCPUs (AMD EPYC).", "ωB97M-V single point of a molecule in the DFT code, with a search for lower electronic states, 3 runs (2 to 3 atoms): 30 to 60 s each on 8 vCPUs (AMD EPYC).", "HSE06-D3(BJ) single point, with a search for lower electronic states (96 atoms): 1,462 s on 16 vCPUs (Intel Xeon).", "a run of the DFT code that needed more memory (96 atoms): 1,015 s on 16 vCPUs (AMD EPYC).", "ωB97M-V single point, with a search for lower electronic states (96 atoms): 3,414 s on 32 vCPUs (Intel Xeon).", "r²SCAN+rVV10 force constants by finite differences in the DFT code, 4 runs (96 to 101 atoms): 1,471 to 7,727 s each on 16 vCPUs (AMD EPYC, Intel Xeon).", "r²SCAN+rVV10 force constants by finite differences in the DFT code, 3 runs (2 to 3 atoms): 27 to 73 s each on 8 vCPUs (AMD EPYC)."]}